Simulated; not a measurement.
{"formula": "K3Ac3PaS8", "space_group": "R-3m", "property": "effective masses", "method": {"name": "r²SCAN+rVV10 without spin–orbit coupling or phonons, as the bare bands' conductivity masses, averaged over each edge's carriers at 300 K", "program": "The DFT code and BoltzTraP2 26.3.1"}, "notes": ["A carrier's mass is the harmonic mean over directions.", "The distance to the next band is the least at one k-point, among the states within 0.1 eV of the edge.", "A density-of-states mass is that of one band with both spins which would hold as many carriers.", "The moments are held in their order, which a real crystal may have lost at 300 K. Another order, even of nearly the same energy, can halve or double a heavy mass.", "Values are capped at 50 mₑ. A heavier mass is only rough, and the interpolation's noise can make it far too light.", "In reality an actinide's 5f bands are much changed by spin–orbit coupling and by correlation, which are left out, so the figures for any edge that is made of them are only a rough guide.", "The remaining notes are on the crystal's structure and ground state.", "Few compounds of Pa have been made, so a missing competing phase is likelier than usual.", "A partly filled 5f shell has several states in r²SCAN, and a calculation can end in one that is up to 0.1 eV per atom above the lowest, with another gap and another ranking of the magnetic orders.", "r²SCAN puts the filled 5f levels of protactinium too high and the empty ones too low, so the real gap may be much wider than r²SCAN's.", "With spin–orbit coupling a gap in r²SCAN+rVV10 is usually too narrow, so it needn't be nearer the real one than the gap without.", "r²SCAN+rVV10 can choose the wrong magnetic order, or give one to a crystal that really has none."], "caution": "Some of these results are doubtful; see the notes after them.", "structure": {"cell": {"a": 8.699, "c": 21.904}, "sites": [["K", "9d", 0.5, 0, 0.5], ["Ac", "9e", 0.5, 0, 0], ["Pa", "3a", 0, 0, 0], ["S", "6c", 0, 0, 0.2605], ["S", "18h", 0.1546, 0.8454, 0.068]], "relaxed_in": "r²SCAN+rVV10", "starting_structure": "a calculated one from the Alexandria database"}, "values": {"electron_mass_mₑ": 1.8, "electron_masses_by_direction_mₑ": {"in the ab plane": 1.9, "along c": 1.7}, "electron_density_of_states_mass_mₑ": 0.88, "effective_density_of_conduction_states_at_300_K_per_cm3": 2.1e+19, "conduction_bottom_at": "Γ", "distance_to_the_next_conduction_band_of_its_spin_eV": 0.25, "distance_to_the_conduction_bottom_of_the_other_spin_eV": 0.08, "hole_mass_mₑ": "over 50", "hole_masses_by_direction_mₑ": {"in the ab plane": "over 50", "along c": "over 50"}, "hole_density_of_states_mass_mₑ": 11, "effective_density_of_valence_states_at_300_K_per_cm3": 8.5e+20, "valence_top_at": "Γ", "distance_to_the_next_valence_band_of_its_spin_eV": 2.38, "distance_to_the_valence_top_of_the_other_spin_eV": 2.4}, "ground_state": {"method": "r²SCAN+rVV10", "program": "dft", "energy_above_hull_meV_per_atom": 50, "magnetic_order": "ferromagnetic", "kind_of_order_is_decided_in_this_method": false}, "notes_on_the_results": {"notes": ["Holes, whose edge lies at Γ: 95 mₑ in the ab plane and 570 along c, with a harmonic mean of 130. Their density-of-states mass, that of one band with both spins which would hold as many carriers as all their valleys do, is 10.5 mₑ. At the edge's own wavevector, the next band of its spin lies 2.53 eV lower. Among the states within 0.1 eV of the edge, that vertical distance falls to about 2.38 eV. The other spin's edge lies about 2.40 eV lower.", "The gap of these bands, 0.71 eV, is well under HSE06's, 2.00, so their edges may be other states than the real ones, or have other shapes.", "The remaining notes are on the crystal's structure and ground state.", "The ground state's moments on protactinium are the spins alone, without the orbital moments that spin–orbit coupling brings. The real moments on protactinium, and their order, may be quite different, or they may vanish.", "The magnetic order is undecided, since the lowest states are too close to rank with confidence. The spins lie 8.7 Å or more apart and hardly couple, so they would be paramagnetic at all but the lowest temperatures.", "The gap depends on the order: in r²SCAN+rVV10 and on the same k-points, another state, with opposed spins and no net moment, has a gap that is 0.06 eV wider."], "on_the_method": {"known_error": "We have no test on magnets or on bands as narrow as its holes', whose masses depend strongly on the functional, and whose real carriers often hop as small polarons."}}, "run_times": {"this_property": ["r²SCAN+rVV10 single point with band energies, 5 runs (15 atoms, 108 k-points, spin-polarised): from 42 s (bands at 19 k-points) to 3.8 min (bands at 320 k-points) on 16 vCPUs (Intel Xeon), summing to 10 min.", "BoltzTraP2, band interpolation and Boltzmann transport (15 atoms, 7 bands, 126 irreducible k-points): 2 s on 4 vCPUs (AMD EPYC).", "Together these used 2.7 vCPU-hours."]}}